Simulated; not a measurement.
{"material": "amorphous Si₄₀N₃₅H₂₅ at 2.355 g/cm³", "nominal_atomic_percent": {"H": 25.0, "N": 35.0, "Si": 40.0}, "how_its_cells_were_made": "Learned potentials (NEPs) cooled 6 melts of about 120 atoms (starting temperature 3500 to 4000 K) at 7.7 to 33 K/ps, at the stated density. Of several coolings of each, the amorphous one of lowest energy was annealed by the learned potential PET-MAD. The amorphous ones were 1 from NEP89 and 5 from the NEP fitted to PBEsol. VASP, in r²SCAN+rVV10 without spin, then relaxed each glass's atoms at 0 K. Springs hindered gas molecules from forming while it was hot. The density is an input. So fast a quench leaves far more dangling bonds than a real film has, and the composition may really crystallise or unmix.", "cell": "Number 2 of 6. One cell's values scatter about the glass's.", "atoms_in_the_cell": {"H": 30, "N": 42, "Si": 48}, "structure": {"method": "A learned potential's quench, last relaxed in r²SCAN+rVV10 by our DFT code.", "cubic_cell_side_angstrom": 11.151, "positions_angstrom": {"H": [[0.36, 1.43, 7.74], [3.23, 6.36, 3.71], [11.07, 0.93, 5.45], [5.37, 7.9, 7.3], [4.94, 0.99, 9.12], [8.25, 3.04, 7.97], [9.48, 0.22, 7.18], [7.51, 10.47, 7.27], [8.34, 7.08, 8.14], [4.7, 10.36, 1.83], [1.66, 2.82, 2.21], [7.08, 7.66, 5.96], [7.08, 4.65, 8.75], [5.31, 9.84, 6.57], [5.66, 7.06, 10.74], [10.55, 4.54, 3.15], [6.02, 8.44, 1.99], [6.81, 10.65, 3.01], [5.48, 10.32, 8.75], [3.06, 10.99, 6.61], [3.43, 1.09, 2.75], [9.57, 8.07, 1.09], [10.4, 3.09, 2.28], [7.48, 0.51, 8.93], [10.35, 5.76, 0.81], [6.58, 5.87, 6.43], [9.56, 9.37, 6.24], [9.55, 2.26, 9.61], [3.92, 6.89, 1.76], [3.01, 10.45, 8.57]], "N": [[2.15, 8.0, 8.83], [7.31, 8.97, 9.62], [2.13, 7.09, 0.1], [4.89, 7.84, 8.19], [2.05, 8.33, 2.75], [5.81, 2.75, 4.84], [10.28, 8.14, 9.58], [4.63, 3.53, 7.56], [8.58, 8.6, 4.04], [9.16, 5.9, 5.12], [4.01, 4.13, 2.07], [7.71, 10.99, 2.62], [9.57, 10.77, 10.08], [4.77, 3.18, 10.54], [10.93, 7.22, 7.08], [0.87, 5.48, 5.08], [6.49, 11.14, 0.08], [10.35, 4.54, 7.27], [1.94, 4.09, 7.14], [8.98, 1.41, 0.87], [0.85, 8.79, 5.19], [6.3, 5.13, 9.19], [3.55, 5.57, 9.27], [0.56, 1.46, 10.7], [8.22, 6.55, 10.69], [6.38, 2.33, 1.88], [3.79, 4.53, 5.08], [2.67, 2.22, 9.03], [0.43, 9.81, 7.89], [6.38, 4.93, 0.87], [1.92, 4.06, 11.08], [1.28, 9.87, 10.57], [6.59, 4.96, 5.99], [4.24, 9.18, 10.6], [8.27, 6.25, 2.43], [0.77, 5.7, 9.22], [10.76, 9.88, 2.84], [5.58, 6.23, 3.33], [10.76, 7.1, 3.24], [1.66, 5.47, 2.27], [3.4, 0.62, 0.06], [2.86, 6.76, 6.54]], "Si": [[5.47, 7.99, 3.31], [0.59, 4.27, 8.24], [9.95, 1.24, 10.6], [9.22, 3.26, 6.86], [2.12, 5.6, 10.3], [6.89, 3.18, 3.49], [3.37, 9.09, 3.73], [5.21, 3.93, 5.94], [3.03, 2.78, 7.42], [4.17, 5.23, 3.51], [5.36, 3.55, 1.02], [4.74, 10.61, 0.38], [6.55, 10.6, 6.14], [10.9, 9.75, 9.58], [8.42, 1.05, 4.07], [0.5, 8.54, 3.49], [5.51, 8.97, 9.33], [9.16, 10.12, 3.46], [1.32, 2.83, 9.93], [4.0, 1.71, 9.99], [9.17, 6.65, 0.97], [1.63, 0.22, 0.27], [2.52, 8.6, 10.46], [8.55, 7.71, 9.46], [9.12, 6.98, 3.75], [7.32, 0.97, 1.29], [7.71, 10.62, 9.94], [3.45, 6.91, 8.16], [2.45, 6.95, 1.79], [10.91, 8.88, 6.53], [10.41, 1.28, 6.74], [6.62, 5.93, 10.67], [3.3, 1.08, 5.81], [2.32, 4.01, 1.62], [7.04, 8.72, 4.9], [2.38, 5.2, 5.89], [2.49, 8.38, 5.8], [2.64, 0.29, 3.72], [10.6, 5.81, 6.12], [5.45, 1.01, 4.83], [9.96, 1.69, 2.34], [4.81, 4.32, 9.13], [6.8, 5.33, 2.5], [8.09, 4.46, 5.22], [0.33, 7.23, 8.69], [2.15, 9.54, 7.8], [0.63, 0.16, 2.46], [0.4, 5.57, 3.42]]}}, "density": {"method": "It's an input.", "g_per_cm3": 2.35}, "pressure": {"method": "The static pressure at that density, in r²SCAN+rVV10 by our DFT code.", "known_error": "It was within 1.5 GPa of VASP's in 19 films. It depends on the quench, and isn't a prediction of a deposited film's stress.", "gpa": -2.3}, "thermal_conductivity": {"method": "Calculated by the harmonic theory of Allen and Feldman, in r²SCAN+rVV10 without spin, by our plane-wave PAW DFT code. That relaxed the cell's atoms again at its volume, to 0.003 eV/Å, and found its force constants by perturbation theory, at 500 eV and the k-point (¼, ¼, ¼). They were interpolated to 4×4×4 wavevectors, with the long-ranged forces of the Born charges. A mode's diffusivity sums its couplings to the others by the heat flux, and we gave that sum's delta function a Gaussian's standard deviation of 1.6 meV, which is four spacings of the lower half of the modes. The modes have Bose–Einstein statistics, and the structure is frozen at every temperature. Anharmonicity, the long free paths of sound waves, any electrons' heat and a film's interfaces are left out.", "known_error": "It failed its check, and can read far too low. For 17 films of silicon nitride, silicon and carbon at room temperature, it gave a median 0.7 of the measured value, and 0.4 to 1.0 for eight in ten. It told them apart no better than one constant does. Hydrogenated silicon came out at a third of the measured value, and a bulk diamond-like carbon at under a tenth. Three carbon films read 0.8 to 1.5 at room temperature, and 0.4 to 0.9 at 100 K.", "cautions": ["Some of these results are doubtful; see the notes after them."], "at_300_k_w_per_m_k": 0.863, "along_x_y_and_z_at_300_k_w_per_m_k": [0.944, 0.777, 0.869], "by_temperature_w_per_m_k": {"100 K": 0.362, "150 K": 0.548, "200 K": 0.686, "250 K": 0.787, "300 K": 0.863, "400 K": 0.965, "500 K": 1.03, "600 K": 1.07}, "notes_on_the_results": {"cautions": ["In this cell, halving or doubling the Gaussian changes the value at 100 K by 11%."]}}, "dielectric_response": {"method": "Perturbation theory in r²SCAN+rVV10 by our DFT code, on a shifted 2×2×2 mesh, with the ions' part from the harmonic modes at Γ. One soft mode can dominate that part in a cell.", "known_error": "These weren't checked against measurements, and defect levels in a quenched cell's gap can inflate them. In 16 cells the electronic constant was a median 7% above that of a method in VASP, and the static one 11%.", "electronic_dielectric_constant": 4.97, "static_dielectric_constant": 8.37, "mean_born_charges_e": {"H": -0.37, "N": -2.58, "Si": 2.49}}, "run_times": ["r²SCAN+rVV10 relaxation, perturbation theory with a field and Allen–Feldman sums in our DFT code (120 atoms): 808 s on 16 vCPUs (AMD EPYC)."]}